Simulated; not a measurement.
{"formula": "Hf2ZrNb", "space_group": "P4/mmm", "property": "plasma frequency and Fermi velocity", "method": {"name": "r²SCAN", "program": "The DFT code and BoltzTraP2 26.3.1", "known_error": "In our tests on 28 metals, its plasma frequencies missed the measured ones by 13% in the median and were mostly too high, most of all in the magnets Fe and FeSn, at 1.7 and 2.6 times the measured."}, "notes": ["BoltzTraP2 interpolated the bands from 765 irreducible k-points. The sums over the Fermi surface are at 300 K, without spin–orbit coupling. The plasma frequency is Drude's, unscreened. All electrons are taken to have one mean free path λ, which isn't calculated. Correlations that make electrons heavier are left out.", "These are the figures of the magnetic order that is given, and can change much with that order."], "caution": "The crystal's structure or ground state is in some doubt; see the notes after the results.", "values": {"plasma_frequency_eV": 4.74, "rms_fermi_velocity_1e5_m_per_s": 3.63, "resistivity_times_mean_free_path_1e-16_ohm_m2": 8.47, "lowest_plasma_frequency_eV": 4.28, "highest_plasma_frequency_eV": 4.96, "resistivity_times_mean_free_path_along_best_axis_1e-16_ohm_m2": 7.72, "resistivity_times_mean_free_path_along_worst_axis_1e-16_ohm_m2": 10.5}, "structure": {"cell": {"a": 3.472, "c": 7.114}, "sites": [["Hf", "2g", 0, 0, 0.2784], ["Zr", "1c", 0.5, 0.5, 0], ["Nb", "1d", 0.5, 0.5, 0.5]], "relaxed_in": "r²SCAN", "starting_structure": "a calculated one from the Alexandria database"}, "ground_state": {"method": "r²SCAN", "program": "dft", "energy_above_hull_meV_per_atom": 126, "magnetic_order": "antiferromagnetic", "kind_of_order_is_decided_in_this_method": false}, "notes_on_the_results": {"notes": ["The plasma frequency is 4.96 eV in the ab plane and 4.28 along c, with a root mean square of 4.74. On their own k-mesh, these sums have 1.40 states per eV and atom at the Fermi level.", "The resistivity times λ is 7.72 × 10⁻¹⁶ Ω m² in the ab plane and 10.5 along c, with a harmonic mean of 8.47.", "The remaining notes are on the crystal's structure and ground state.", "The magnetic order is undecided, since the lowest states are too close to rank with confidence. DFT often gives a metal weak moments that the real one lacks, so this one's may not be real."]}, "run_times": {"this_property": ["r²SCAN single point with band energies, 7 runs (8 atoms, 1,200 k-points, spin-polarised): from 28 s (bands at 60 k-points) to 2.2 min (bands at 320 k-points) on 16 vCPUs, summing to 8.2 min.", "BoltzTraP2, band interpolation and Boltzmann transport, 4 runs (8 atoms, 26 bands): from 8 s (60 irreducible k-points) to 15 s (765 irreducible k-points) on 4 vCPUs (AMD EPYC), summing to 41 s.", "Together these used 2.2 vCPU-hours."]}}